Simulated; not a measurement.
{"formula": "Ni5Si", "space_group": "P-62m", "property": "magnetic ground state among collinear orders", "method": {"name": "r²SCAN", "program": "dft", "known_error": "On metals of V to Ni other than oxides and halides in our tests, it told rightly whether a magnet has a net moment or is an antiferromagnet in 82 of 96, made strong magnets' net moments 14% too large on average, and gave moments to 13 of 22 that have no magnetic order. Its competing phases and elements may have used any of our builds. Put on one zero, their energies agreed within 0.13 meV per atom in nine of ten, but about one magnetic run in fifty ended in another state."}, "notes": ["The moments are spins alone, and a site's is that within a sphere whose radius is about 0.4 of its atom's shortest bond.", "A label such as Ni2 counts that element's sites, in the structure's order.", "Plain r²SCAN's moments in the antiferromagnetic metals that we tested were about right where the measured ones are large, but 1 to 2 μB too high where those are about 2 μB or less. Plain r²SCAN also gives moments, small or large, to many metals that have no magnetic order."], "caution": "Some of these results are doubtful; see the notes after them.", "values": {"magnetic_order": "antiferromagnetic", "kind_of_order_is_decided_in_this_method": false, "net_moment_μB_per_formula_unit": 0.0, "site_moments_μB": {"Ni2": [0.36, -0.36]}, "list_of_orders": [{"order": "parallel spins", "energy_meV_per_magnetic_atom": 0}, {"order": "the ground state's order (spins opposed in all of the Ni2–Ni2 pairs at 4.00 Å)", "energy_meV_per_magnetic_atom": 0.2}, {"order": "no moments", "energy_meV_per_magnetic_atom": 4.1}]}, "structure": {"cell": {"a": 4.24, "c": 4.011}, "sites": [["Ni", "2c", "1/3", "2/3", 0], ["Ni", "3g", 0.3321, 0, 0.5], ["Si", "1a", 0, 0, 0]], "relaxed_in": "r²SCAN", "starting_structure": "a calculated one from the Alexandria database"}, "ground_state": {"method": "r²SCAN", "program": "dft", "energy_above_hull_meV_per_atom": 49}, "notes_on_the_results": {"notes": ["By their coarse meshes of k-points, the list's energies can be several meV off.", "Another structure of this formula, one from Alexandria in space group Cmmm, lies 21 meV per atom below the crystal.", "The magnetic order is undecided, since the lowest states are too close to rank with confidence. One of them has a net moment of 1.4 μB per formula unit, and the values are for another. Spins are parallel out to 2.45 Å, and opposed in all of the Ni2–Ni2 pairs at 4.01 Å and in none at 4.24 Å. The spins form alternating (001) layers, 4.0 Å apart. DFT often gives a metal weak moments that the real one lacks, so this one's may not be real.", "This is the lowest state found from 12 collinear starts. The list's distances and energies, per magnetic atom, are from rougher runs with fewer k-points, on the structure relaxed from parallel spins. With the two compared states relaxed and with the full k-points, this state lies 1.5 meV per magnetic atom below parallel spins. The atoms that count as magnetic here are 3/5 of the Ni."]}}